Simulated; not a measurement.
{"formula": "PdPtZn", "space_group": "Pm", "property": "Bader charges", "method": {"name": "r²SCAN, with Bader's analysis of the density", "program": "our DFT code", "known_error": "In our tests on over 100 crystals, our DFT code's and VASP's mean charges of an element differed by 0.01 e in the median, and by about 0.3 e at most, in perchlorates, where our DFT code's match a calculation with all the electrons."}, "notes": ["Sites are numbered by element in the order of the structure's list, and are given only where an element's atoms differ by 0.05 e or more.", "A Bader charge is not an oxidation state: in a salt it's usually smaller, and in an alloy it also counts how the atoms share the space.", "Our own script averages the atoms' charges, and gives any maximum of the density on a bond between two like atoms of a non-metal or metalloid to those atoms.", "Electrons between the atoms, as in an electride, count as an atom's unless the density has a maximum there.", "The values leave out spin–orbit coupling."], "structure": {"cell": {"a": 4.604, "b": 2.826, "c": 6.703, "beta": 97.36}, "sites": [["Pd", "1a", 0, 0, 0], ["Pd", "1a", 0.2793, 0, 0.6509], ["Pt", "1a", 0.5608, 0, 0.2964], ["Pt", "1b", 0.7794, 0.5, 0.6487], ["Zn", "1b", 0.0704, 0.5, 0.3274], ["Zn", "1b", 0.4922, 0.5, 0.9698]], "relaxed_in": "r²SCAN", "starting_structure": "a calculated one from the Alexandria database"}, "values": {"mean_charges_e": {"Pd": -0.19, "Pt": -0.42, "Zn": 0.61}, "charges_of_unlike_sites_e": {"Pd1": -0.25, "Pd2": -0.13, "Pt1": -0.54, "Pt2": -0.31}, "mean_basin_volumes_Å3": {"Pd": 15.3, "Pt": 17.4, "Zn": 10.6}}, "ground_state": {"method": "r²SCAN", "program": "our DFT code", "energy_above_hull_meV_per_atom": 8, "magnetic_order": "none"}, "run_times": {"this_property": ["Our DFT code, r²SCAN single point with Bader charges (6 atoms, 972 k-points): 51 s on 4 vCPUs (AMD EPYC)."]}}